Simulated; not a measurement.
{"formula": "W3MnIr4", "space_group": "I4/mmm", "property": "altermagnetism and spin splitting", "method": {"name": "r²SCAN", "program": "dft", "known_error": "Its classing of a given order agreed with a second analysis for all 137 antiferromagnets in our tests, so it is as sure as the calculated order and structure."}, "notes": ["In the calculated order, spins are opposed in all of the Mn–Mn pairs at 3.91 Å and in none at 5.53 Å. The real crystal's pattern can be another.", "The values leave out spin–orbit coupling.", "The remaining notes are on the crystal's structure and ground state.", "r²SCAN can give a metal moments that are too large, or that the real one lacks, and can choose the wrong order."], "values": {"is_altermagnet": false, "largest_spin_moment_within_a_sphere_μB": 3.23}, "structure": {"cell": {"a": 3.909, "c": 15.265}, "sites": [["W", "2a", 0, 0, 0], ["W", "4e", 0, 0, 0.2541], ["Mn", "2b", 0, 0, 0.5], ["Ir", "8g", 0, 0.5, 0.1231]], "relaxed_in": "r²SCAN", "starting_structure": "a calculated one from the Alexandria database"}, "ground_state": {"method": "r²SCAN", "program": "dft", "energy_above_hull_meV_per_atom": 55, "magnetic_order": "antiferromagnetic"}, "notes_on_the_results": {"notes": ["It isn't an altermagnet, since a translation takes one spin's atoms to the other's, which makes the two spins' bands the same at every k-point. None of the orders that were searched is one."]}}